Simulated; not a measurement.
{"formula": "NbCo8", "space_group": "I4/mmm", "property": "optical response and colour of a metal", "method": {"name": "r²SCAN", "program": "dft", "known_error": "In our tests on 21 metals, its reflectance near 633 nm missed the measured one by 4 percentage points in the median, but by 19 to 28 in copper, TiN and AuAl₂, and in an earlier test by 38 in VN."}, "notes": ["The spectrum is that of independent particles, without local fields or spin–orbit coupling. The free electrons' damping isn't calculated, but taken as 0.1 eV. The transitions between bands are smeared by 0.1 eV, and their lifetimes, which would smooth peaks and dips, are left out.", "A reflectance is a flat surface's at normal incidence, and the colour is that of its mirror reflection in daylight. They and ε are means over polarisations. The film is free-standing and has that mean ε, and the sunlight is AM1.5G. The sphere is far smaller than the wavelength, and a value for a range is a mean over photon energy. The dip is the lowest clear local minimum from 390 to 750 nm, and its place is only rough.", "These are the figures of the magnetic order that is given, and can change much with that order. The plasma energy and colour can be far off if the moments are false.", "The lowest plasmon is taken as the first energy at which ε₁ rises through zero with an ε₂ under 2, or under 5 if that zero is sharp. The strongest peak of energy loss can lie far higher. Over 8 eV ε₁ often grazes zero, so the plasmon can be many eV wide, and another zero could have counted. Its energy hasn't been tested against measurement.", "The remaining notes are on the crystal's structure and ground state.", "r²SCAN puts the magnetic metals Cr, Fe and Co too low in energy beside many of their compounds, so one that has been made can seem unstable, most of all where that element is among its competing phases.", "r²SCAN can give a metal moments that are too large, or that the real one lacks, and can choose the wrong order."], "structure": {"cell": {"a": 7.587, "c": 3.585}, "sites": [["Nb", "2a", 0, 0, 0], ["Co", "8h", 0.3255, 0.3255, 0], ["Co", "8i", 0.3418, 0, 0]], "relaxed_in": "r²SCAN", "starting_structure": "a calculated one from the Alexandria database"}, "values": {"unscreened_plasma_energy_of_free_electrons_eV": 3.94, "least_unscreened_plasma_energy_over_polarisations_eV": 3.55, "polarisation_of_plasmon_and_onset": "along c", "lowest_plasmon_eV": 12.5, "interband_onset_eV": null, "reflectance_percent": {"450 nm": 61, "550 nm": 61, "633 nm": 60, "650 nm": 60}, "permittivity_at_633_nm": {"ε1": 0.0, "ε2": 30}, "dip_in_reflectance": {"wavelength_nm": 520, "reflectance_percent": 59}, "interband_ε2": {"0.5 eV": 99, "0.75 eV": 55, "1 eV": 42, "1.25 eV": 44, "1.5 eV": 41, "2 eV": 31, "3 eV": 22, "5 eV": 6.8}, "colour_CIELAB": {"L*": 82, "a*": 1, "b*": 0, "C*": 1}, "sunlight_absorbed_by_an_opaque_piece_percent": 36, "daylight_through_a_10_nm_film_percent": 15, "width_of_hyperbolic_range_eV": 0.0, "absorption_of_a_small_sphere_in_water_um2_per_um3": {"400 to 700 nm": 9.9, "700 to 1350 nm": 3.6}, "mean_interband_ε2_from_800_to_2500_nm": 52}, "ground_state": {"method": "r²SCAN", "program": "dft", "energy_above_hull_meV_per_atom": 89, "magnetic_order": "ferrimagnetic"}, "notes_on_the_results": {"notes": ["The free electrons' plasma energy is 3.94 eV (3.5 across c and 4.6 along c). The plasmon is given for light polarised along c, where the crystal conducts best. That polarisation's ε₁ first rises through zero at 1.13 eV, but with an ε₂ of 37 that is too damped to count as a plasmon. The lowest zero that is sharp, or has little loss, is the plasmon at 12.50 eV.", "For light polarised along c, the ε₂ of the transitions between bands is already over 1 at 0.3 eV, the lowest energy that is looked at, so no onset is given. A clear window, in which it stays under 1 just above the plasmon, is looked for only where the plasmon lies under 5 eV.", "At 633 nm, by axis, ε is 1.2 + 31i across c and −2.4 + 29i along c.", "The absorption of a small sphere of it in water has no strong, clear peak between 0.5 and 5 eV, but rises to 72 μm² per μm³ by 5 eV. The sphere's plasmon needs ε₁ near −3.5 and a small ε₂.", "From 0.94 eV to 1.13 eV, ε₁ is negative for one polarisation and positive for another, and that is the widest of several such stretches. But to count as hyperbolic it has to be larger in size than ε₂ in both, and no such range is 0.05 eV wide. Within that stretch it comes nearest at 1.06 eV, where ε is 4.6 + 48i across c and −3.6 + 36i along c."]}, "run_times": {"this_property": ["r²SCAN single point with independent-particle optics (9 atoms, 1,029 k-points, 162 bands, k·p interpolation between the k-points, spin-polarised): 6.2 min on 4 vCPUs (Intel Xeon)."]}}